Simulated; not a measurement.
{"formula": "Mg2Ir2Zn", "space_group": "Immm", "property": "magnetic ground state among collinear orders", "method": {"name": "r²SCAN", "program": "dft", "known_error": "On metals with no moment on V to Ni or in an f shell in our tests, it told rightly whether a magnet has a net moment or is an antiferromagnet in 4 of 7, gave moments to 7 of 18 that have no magnetic order, and made weak magnets' moments several times too large."}, "notes": ["The moments are spins alone, and a site's is that within a sphere whose radius is about 0.4 of its atom's shortest bond.", "The values with spin–orbit coupling rest on a further run, with no atom moved and the spins started along c. All the others leave it out."], "caution": "Some of these results are doubtful; see the notes after them.", "values": {"magnetic_order": "antiferromagnetic", "kind_of_order_is_decided_in_this_method": false, "net_moment_μB_per_formula_unit": 0.0, "site_moments_μB": {"Ir": [0.23, -0.23]}, "with_spin_orbit": {"sizes_of_spin_moments_μB": {"Ir": 0.0}}, "without_it_on_the_same_k_points": {"sizes_of_spin_moments_μB": {"Ir": 0.21}}, "list_of_orders": [{"order": "the ground state's order (spins opposed in none of the Ir–Ir pairs at 4.12 Å and all at 4.39 Å)", "energy_meV_per_magnetic_atom": -3.9}, {"order": "spins opposed in all of the Ir–Ir pairs at 4.12 Å and half at 4.39 Å", "energy_meV_per_magnetic_atom": -3.5}, {"order": "parallel spins", "energy_meV_per_magnetic_atom": 0}, {"order": "no moments", "energy_meV_per_magnetic_atom": 1.7}]}, "structure": {"cell": {"a": 4.115, "b": 5.3, "c": 7.748}, "sites": [["Mg", "4i", 0, 0, 0.3036], ["Ir", "4g", 0, 0.2674, 0], ["Zn", "2b", 0, 0.5, 0.5]], "relaxed_in": "r²SCAN", "starting_structure": "a calculated one from the Alexandria database"}, "ground_state": {"method": "r²SCAN", "program": "dft", "energy_above_hull_meV_per_atom": 75}, "notes_on_the_results": {"notes": ["By their coarse meshes of k-points, the list's energies can be several meV off.", "The magnetic order is undecided, since the lowest states are too close to rank with confidence. The values are for one of them. Spins are parallel out to 4.12 Å, and opposed in all of the Ir–Ir pairs at 4.39 Å and in none at 4.80 Å. The spins form alternating (001) layers, 3.9 Å apart. DFT often gives a metal weak moments that the real one lacks, so this one's may not be real.", "This is the lowest state found from 11 collinear starts. The list's distances and energies, per Ir, are from rougher runs with fewer k-points, on the structure relaxed from parallel spins. With the full k-points, and relaxed only where that promised a gain, this state lies 3.4 meV per Ir below parallel spins.", "The moments vanish in a run with spin–orbit coupling, so the magnetic order that is given may exist only without it."]}}